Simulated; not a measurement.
{"formula": "RaPb3Br8", "space_group": "Pm-3m", "property": "refractive index and optical absorption", "method": {"name": "r²SCAN+rVV10 by independent particles, moved to HSE06's gap, without excitons, local fields, phonons or spin–orbit coupling", "program": "dft", "known_error": "In our tests on 54 crystals with direct gaps over 1.2 eV, it missed the refractive index measured below the gap by 3% on average, while Abbe numbers were about a quarter too high, and absorption near the edge was often only half the measured."}, "notes": ["If p, d or f levels of Pb form a band edge, spin–orbit coupling mixes them, which can brighten a weak or forbidden transition, though not one that parity forbids.", "The onsets share the error of HSE06's gap. In our tests on ten halides of Tl or Pb, HSE06 without spin–orbit coupling missed the measured gap by 0.3 eV on average, either way.", "In our tests on five halides of Tl or Pb, HSE06's gap with the coupling was 0.4 to 1.0 eV narrower than the measured one.", "The remaining notes are on the crystal's structure and ground state.", "Nearly all the compounds of Ra from which the hull is built are copies of like elements' compounds, so a missing competing phase is likelier than usual.", "Without spin–orbit coupling, the gap in r²SCAN+rVV10 of a halide of Tl or Pb is typically about 10% too narrow.", "With spin–orbit coupling a gap in r²SCAN+rVV10 is usually too narrow, so it needn't be nearer the real one than the gap without."], "caution": "Some of these results are doubtful; see the notes after them.", "structure": {"cell": {"a": 7.449}, "sites": [["Ra", "1a", 0, 0, 0], ["Pb", "3c", 0, 0.5, 0.5], ["Br", "8g", 0.2579, 0.2579, 0.2579]], "relaxed_in": "r²SCAN+rVV10", "starting_structure": "a guess, made by putting other elements into another crystal's structure, with its cell estimated from like compounds, by learned potentials and a fit to DFT's volumes"}, "values": {"refractive_index_at_long_wavelengths": 2.14, "electronic_permittivity": 4.57, "refractive_index_at_589_nm": 2.23, "abbe_number": 16, "onset_of_direct_absorption_at_1_per_μm_eV": 3.82, "onset_above_band_gap_eV": 0.25, "onset_of_direct_absorption_at_10_per_μm_eV": 4.02, "direct_absorption_at_589_nm_per_μm": 0, "efficiency_of_an_ideal_solar_cell_0.5_μm_thick_by_direct_absorption_percent": 0.2}, "ground_state": {"method": "r²SCAN+rVV10", "program": "dft", "energy_above_hull_meV_per_atom": 55, "magnetic_order": "none"}, "notes_on_the_results": {"notes": ["Every transition is moved up by 0.56 eV, which makes the least direct gap 3.66 eV, as in HSE06. The band gap in HSE06 is 3.57 eV, and without phonons nothing is absorbed between the two.", "The transition across r²SCAN+rVV10's least direct gap, at X, is forbidden or nearly so: its Kane energy 2|p|²/m is under 0.01 eV. The first transition at that point whose mean Kane energy is 1 eV or more lies 0.17 eV higher.", "Up to 11 eV, the mean ε₂, smoothed by 0.1 eV, has peaks of 11 at 5.5 eV, 10 at 6.2 eV and 4.2 at 10.1 eV.", "Spin–orbit coupling, which is left out, narrows the least direct gap by 0.60 eV, and may move the onsets by as much. A solar cell's efficiency could be far from this one.", "The remaining notes are on the crystal's structure and ground state.", "The crystal's relaxation began in space group R-3m with 12 atoms in the primitive cell, and ended within 0.03 Å of the higher symmetry of space group Pm-3m.", "The crystal's strongest bonds, judged by their lengths, formed layers before its relaxation, and now form a three-dimensional network."]}, "run_times": {"this_property": ["HSE06 single point with band energies (12 atoms, 3×3×3 k-mesh, bands at 3 k-points): 22 s on 32 vCPUs (Intel Xeon).", "r²SCAN+rVV10 single point with independent-particle optics, 2 runs (12 atoms, 54 k-points): 53 s (1 k-point for the optics, 34 empty bands) and 20 min (76 empty bands, k·p interpolation between the k-points) on 4 vCPUs (Intel Xeon).", "Together these used 96 vCPU-minutes."]}}